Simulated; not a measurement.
{"formula": "ReI3", "space_group": "P2_1/m", "property": "point defect", "of": {"defect": "O on I's site", "site": ["I", "2e", 0.4613, 0.25, 0.5634]}, "method": {"name": "DD-RSH-CAM supercell at one k-point, with the atoms held where r²SCAN+rVV10 left them after a search in PBEsol, and corrected for its size", "program": "VASP 6.6.1, with our DFT code for the band gap and the permittivities, and pydefect 0.10.1 for the correction", "known_error": "Four deep acceptors' levels were 0.4 to 1.2 eV deeper than measured."}, "caution": "Some of these results are doubtful; see the notes after them.", "structure": {"cell": {"a": 8.826, "b": 11.366, "c": 9.31, "beta": 109.68}, "sites": [["Re", "2e", 0.1743, 0.25, 0.364], ["Re", "4f", 0.1697, 0.1411, 0.1385], ["I", "2e", 0.1546, 0.25, 0.8694], ["I", "2e", 0.4613, 0.25, 0.5634], ["I", "2e", 0.8909, 0.25, 0.3932], ["I", "4f", 0.1535, 0.5907, 0.9832], ["I", "4f", 0.1719, 0.0082, 0.3868], ["I", "4f", 0.4758, 0.0899, 0.1947]], "relaxed_in": "r²SCAN+rVV10", "starting_structure": "a calculated one from the Materials Project"}, "values": {"stable_charges": null, "transition_levels": null}, "ground_state": {"method": "r²SCAN+rVV10", "program": "our DFT code", "energy_above_hull_meV_per_atom": 0, "magnetic_order": "none"}, "notes_on_the_results": {"notes": ["Charges from +1 to −1 were calculated, in a supercell of 48 atoms whose images lie 10.5 Å apart. There, at one mean-value k-point, away from Γ, VASP relaxed ten defect structures with PBEsol, and then, with r²SCAN+rVV10, the best at each charge that the defect held. A relaxation stops, often at its first step in the second functional, once it is predicted to gain under 4 meV more in the first or 8 meV in the second, and that gain is counted. One that runs out of steps may have up to 50 meV left. The size correction (after Kumagai and Oba) uses a static permittivity of 6.1 to 7.9 by axis. Of three sites it is on the one that is lowest at a charge of −1, by 0.59 and 0.80 eV in PBEsol. Its other charges were started only there, and on another site its levels may differ. Of the six sites that I has, only three were calculated.", "VASP then ran DD-RSH-CAM on three of the defect's structures and on the perfect cell, with the atoms held. Those are the states that were stable in r²SCAN or might become so, and the hybrid hasn't tested any other charge. The valence-band top is the perfect cell's highest level, moved by r²SCAN's step from its k-point to the true top, and the gap of 1.6 eV is DD-RSH-CAM's by our DFT code. These values leave out spin–orbit coupling, which narrows the ground state's gap by 0.05 eV. DD-RSH-CAM's share of exact exchange falls from 100% at short range to 15% at long range, which is the inverse of the crystal's electronic permittivity, and is half way between at 0.4 Å. Where a band edge is made of d levels whose shell isn't full, DD-RSH-CAM's gap can be far too wide: by 1 to 3 eV in the monoxides from MnO to NiO (Liu et al., 2020, J. Phys.: Condens. Matter 32, 015502). In our tests it is 0.7 eV too wide in TiO₂, whose shell is empty, and in LiCoO₂, whose cobalt has no moment, it is 6.5 eV where HSE06 gives 4.2.", "Its levels in DD-RSH-CAM aren't settled, since not every run finished soundly.", "Counting from the valence-band top, the study from r²SCAN+rVV10's energies, in HSE06's gap of 1.3 eV, has (+1/0) at 0.24 eV; (0/−1) at 0.96 eV. That puts (+1/0) 1.09 eV and (0/−1) 0.37 eV below HSE06's conduction-band bottom.", "These further numbers aren't settled. By DD-RSH-CAM's own states, at 0 and −1, (0/−1) lies 0.12 eV below the conduction-band bottom.", "The remaining notes are on the crystal's structure and ground state.", "At its size, the gap in r²SCAN+rVV10 is typically 20 to 40% too narrow, by our tests, and can be under half the real one."]}, "run_times": {"this_property": ["Our DFT code, r²SCAN DFPT permittivity and Born charges with their ground state (24 atoms, 36 k-points, further k-points of its own for the field's response): 3.6 min on 16 vCPUs (Intel Xeon).", "Our DFT code, RPA@r²SCAN dielectric matrix at one q-point with its ground state (24 atoms, 1 k-point, 3,669 empty bands, 100 eV screening cutoff): 2.4 min on 16 vCPUs (AMD EPYC).", "Our DFT code, DD-RSH-CAM single point (24 atoms, 8 k-points): 5.5 min on 32 vCPUs (Intel Xeon).", "Our DFT code, DD-RSH-CAM's screened stand-in single point with band energies (24 atoms, 8 k-points, bands at 3 k-points): 6.0 min on 32 vCPUs (Intel Xeon).", "Our DFT code, r²SCAN single point (24 atoms, 12 k-points): 35 s on 4 vCPUs (AMD EPYC).", "Our DFT code, r²SCAN single point (24 atoms, 48 k-points): 25 s on 16 vCPUs (AMD EPYC).", "Our DFT code, r²SCAN single point with band energies, 3 runs (24 atoms): from 20 s (24 k-points, bands at 4 k-points) to 80 s (36 k-points, bands at 71 k-points) on 16 vCPUs (AMD EPYC), summing to 2.1 min.", "Our DFT code, HSE06 single point with band energies (24 atoms, 8 k-points, bands at 3 k-points): 5.8 min on 32 vCPUs (AMD EPYC).", "Our DFT code, HSE06 single point (24 atoms, 8 k-points): 5.7 min on 32 vCPUs (AMD EPYC).", "Our DFT code, r²SCAN DFPT Γ-point phonons, permittivity and Born charges with their ground state (24 atoms, 36 k-points, further k-points of its own for the field's response): 5.8 min on 16 vCPUs (AMD EPYC).", "pydefect, finite-size charge corrections, 11 runs: 2 to 4 s each on 4 vCPUs, summing to 31 s.", "Its runs, timed or not, include those on the perfect crystal, and the semilocal search for the defect's structures."]}}